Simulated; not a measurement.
{"formula": "C16H40Br6Mg4O5", "space_group": "I-4", "property": "band gap", "method": {"name": "HSE06, without phonons or spin–orbit coupling, but for the values that name the coupling", "program": "dft", "known_error": "In our tests on crystals of molecules or rare-gas atoms, HSE06's gap was 2 to 4.6 eV narrower than our G₀W₀'s and 3.8 narrower than one measured band gap, though 0.3 above one edge of absorption."}, "structure": {"cell": {"a": 10.158, "c": 15.146}, "sites": [["Mg", "8g", 0.094, 0.1272, 0.9264], ["H", "8g", 0.0331, 0.1937, 0.5676], ["H", "8g", 0.0728, 0.611, 0.6358], ["H", "8g", 0.0693, 0.744, 0.7117], ["H", "8g", 0.0894, 0.6904, 0.1895], ["H", "8g", 0.0983, 0.1101, 0.414], ["H", "8g", 0.1139, 0.7659, 0.5118], ["H", "8g", 0.1069, 0.2586, 0.3038], ["H", "8g", 0.1426, 0.8205, 0.323], ["H", "8g", 0.1566, 0.6503, 0.3474], ["H", "8g", 0.2005, 0.7552, 0.8311], ["C", "8g", 0.0737, 0.8021, 0.5742], ["C", "8g", 0.1091, 0.71, 0.6487], ["C", "8g", 0.1913, 0.6993, 0.2117], ["C", "8g", 0.1983, 0.7312, 0.3088], ["O", "2a", 0, 0, 0], ["O", "8g", 0.1973, 0.2492, 0.8418], ["Br", "4e", 0, 0, 0.2102], ["Br", "8g", 0.0484, 0.6884, 0.9961]], "relaxed_in": "r²SCAN+rVV10", "starting_structure": "a measured one from the Crystallography Open Database"}, "values": {"band_gap_eV": 6.48, "gap_type": "direct", "valence_top_at": "Γ", "conduction_bottom_at": "Γ", "least_direct_gap_eV": 6.48, "band_gap_with_spin_orbit_eV": 6.44}, "ground_state": {"method": "r²SCAN+rVV10", "program": "dft", "energy_above_hull_meV_per_atom": 104, "band_gap_eV": 5.66, "magnetic_order": "none"}, "notes_on_the_results": {"notes": ["The gap with spin–orbit coupling is HSE06's, less the 0.04 eV that the coupling takes from the gap in r²SCAN on this structure.", "The remaining notes are on the crystal's structure and ground state.", "Its volume ends 7% smaller than in the measured structure from which it began. The calculation leaves out thermal and zero-point expansion."]}, "run_times": {"this_property": ["HSE06 single point with band energies (71 atoms, 2×2×2 k-mesh, bands at 1 k-point): 27 s on 16 vCPUs (Intel Xeon).", "r²SCAN single point, 2 runs (71 atoms): 7 s (16 k-points) and 13 s (4×4×4 k-mesh) on 16 vCPUs.", "r²SCAN single point with band energies, 4 runs (71 atoms, 16 k-points): from 13 s (bands at 4 k-points) to 32 s (bands at 14 k-points) on 16 vCPUs (Intel Xeon), summing to 80 s.", "r²SCAN+SOC single point with band energies (71 atoms, 16 k-points, with a search for the band edges over many further k-points): 3.7 min on 16 vCPUs (Intel Xeon).", "Together these used 93 vCPU-minutes.", "Of these, the runs added for a study of the band edges with spin–orbit coupling (methods run: r²SCAN, r²SCAN+SOC) used 86 vCPU-minutes.", "A calculation may also rest on runs that weren't added for it."]}}